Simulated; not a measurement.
{"formula": "Cs4PtTe", "space_group": "P4/mmm", "property": "orbital make-up of the electronic states", "method": {"name": "r²SCAN, with Löwdin's projections of the states", "program": "our DFT code", "known_error": "In our tests on 61 crystals, our DFT code and VASP agreed within 0.05 eV on a centre and 1 point on a share nine times in ten, but another choice of orbitals often changes a share by 10 to 60% of itself, and typically moves a centre by 0.1 eV, or by 0.3 for an early metal's d and 0.7 for a metal's p."}, "notes": ["Our DFT code projects the states on free atoms' orbitals, made orthogonal by Löwdin's method, and our own script averages over energy, so counts and shares are approximate.", "A shell's centre is the mean energy of the middle 80% of its filled states, over all its element's atoms, and its marks are the means around their 10% and 90% points. Its count includes its share of the bonds, so a formally empty shell has one too.", "Energies are from the valence-band top, and states are counted down to −12 eV, or −17 for Cs 5p, Te 5s and Te 5p. A shell may have gaps between its marks, so its centre is a mean and needn't be a level. Weight in a distant band can pull a mark far out, and the centre too.", "The shares of the highest filled and the lowest empty state are means over any states that are degenerate with them. Those within 0.3 eV can differ, since a flatter band nearby can outweigh that state.", "The empty d shell of Cs isn't projected on, so the other atoms' shares take in part of that weight.", "These states are calculated without spin–orbit coupling, which would split Cs 5p, Pt 5d and Te 5p.", "The remaining notes are on the crystal's structure and ground state.", "In an intermetallic compound, boride, carbide or silicide of a transition metal, the gap in r²SCAN can be too wide as well as too narrow.", "With spin–orbit coupling a gap in r²SCAN is usually too narrow, so it needn't be nearer the real one than the gap without."], "caution": "Some of these results are doubtful; see the notes after them.", "structure": {"cell": {"a": 6.01, "c": 8.647}, "sites": [["Cs", "4i", 0, 0.5, 0.2307], ["Pt", "1a", 0, 0, 0], ["Te", "1d", 0.5, 0.5, 0.5]], "relaxed_in": "r²SCAN", "starting_structure": "a calculated one from the Open Quantum Materials Database"}, "values": {"filled_shells": {"Cs 5p": {"electrons_per_atom": 6.0, "centre_eV": -9.0, "lower_mark_eV": -9.4, "upper_mark_eV": -8.6}, "Pt 5d": {"electrons_per_atom": 9.7, "centre_eV": -0.15, "lower_mark_eV": -0.2, "upper_mark_eV": -0.1}, "Te 5s": {"electrons_per_atom": 1.8, "centre_eV": -9.23, "lower_mark_eV": -10.0, "upper_mark_eV": -8.4}, "Te 5p": {"electrons_per_atom": 5.4, "centre_eV": -0.72, "lower_mark_eV": -0.9, "upper_mark_eV": -0.6}}, "shares_within_0.3_eV_of_the_valence_band_top_percent": {"Pt 5d": 94, "Te 5p": 2, "the rest": 4}, "shares_within_0.3_eV_of_the_conduction_band_bottom_percent": {"Te 5s": 6, "Te 5p": 1, "Pt 5d": 1, "the rest": 92}, "shares_of_the_highest_filled_state_percent": {"Pt 5d": 93, "Te 5p": 4, "the rest": 2}, "shares_of_the_lowest_empty_state_percent": {"Te 5s": 7, "the rest": 93}}, "ground_state": {"method": "r²SCAN", "program": "our DFT code", "energy_above_hull_meV_per_atom": 37, "magnetic_order": "none"}, "notes_on_the_results": {"notes": ["The highest energy at which Cs 5p holds most of the states is −8.28 eV, and the next band begins 6.85 eV above that.", "The rest of the states lies in shells that aren't named, such as most elements' outer s, or in no orbital, as between the atoms. At the conduction-band bottom it is so large that the named shells are a poor description. Most metals' empty p shells aren't projected on, so their neighbours' counts and shares take in part of that weight."]}, "run_times": {"this_property": ["Our DFT code, r²SCAN single point with density of states (6 atoms, 48 k-points, 567-point k-mesh for the density of states): 12 s on 16 vCPUs (Intel Xeon)."]}}